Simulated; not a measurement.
{"material": "amorphous Zn₅₈Ga₃₂Si₁₀ oxide", "family": "amorphous oxide semiconductors", "design": {"base": "Zn", "second": "Si", "second_percent": 10, "third": "Ga", "third_percent": 32, "fourth": null, "fourth_percent": 0}, "nominal_atomic_percent": {"Ga": 14.16, "O": 55.75, "Si": 4.42, "Zn": 25.66}, "method": "One cell of this glass, which learned potentials quenched from the melt and DFT then relaxed. One cell's values scatter about the glass's. Springs kept the hot anions from pairing. So fast a quench leaves more disorder than a real glass has, and the composition may really crystallise or unmix. VASP then calculated the cells in r²SCAN+rVV10 at one k-point, without spin. A cell counts as relaxed if no force is over 0.15 eV/Å. A learned potential proposes how the ions follow a strain or a field, and directions in which it slides are pinned. That can leave one cell's modulus a fifth too high. The moduli are Voigt's averages, an upper bound. Neighbours are counted within 1.32 times the cation's usual distance to its three nearest anions, and their means are over the cations. The mean bond length averages each kind of bond's median. The formation energy is from the elements' crystals and molecules, whose runs had their own cutoff and k-meshes, with no correction. The electrons' responses are plain r²SCAN's. ε∞ is from our DFT code, by perturbation theory on a 3×3×3 mesh, with the cells as VASP had relaxed them. The ions' part of κ is VASP's, with Born charges from a finite field at one k-point. The spectrum is VASP's, of independent electrons on a 3×3×3 mesh, with the empty bands raised by HSE06's shift. Tauc's line is fitted where α is 30,000 to 200,000 per cm, and no gap is given where it ends well below the cells' lowest transitions. The index is at 633 nm, from our DFT code's ε∞, with that spectrum's dispersion.", "check_against_measurements": {"summary": "Against measurements on dense films and bulk glasses of oxides and oxynitrides, this method's mean error, and its root-mean-square error in a change, were: density 1% low and 5% (45 cases); Young's modulus 18% low and 21% (29 cases); index 1% high and 3% (34 cases); dielectric constant κ 3% low and 37% (76 cases); Tauc gap 13% low and 23% (31 cases, and 1 with no value). Over amorphous materials of all sorts, they were 1% high and 2% for 50 bond lengths, and 1% high and 13% for 53 coordination numbers. No formation energy or thermal conductivity was compared. Those cases had ε∞ from VASP's finite field at one k-point, so the index and κ with our DFT code's ε∞ haven't been compared with measurements.", "properties": {"density": {"bar": "met", "least_change_taken_as_resolved": "12%"}, "Young's modulus": {"bar": "missed, with an error in a change of 21% (23% among films), against a bar of 11% and 64% for predicting no change", "least_change_taken_as_resolved": "26%"}, "refractive index": {"bar": "missed, with an error in a change of 4.1% among films, against a bar of 3.5% and 19% for predicting no change", "least_change_taken_as_resolved": "7%"}, "dielectric constant κ": {"bar": "missed, with an error in a change of 37% (45% among films), against a bar of 15% and 90% for predicting no change", "least_change_taken_as_resolved": "57%"}, "mean bond length": {"bar": "missed, with an error in a change of 2.7% among films, against a bar of 2% and 22% for predicting no change", "least_change_taken_as_resolved": "4%"}, "mean coordination number": {"bar": "missed, with an error in a change of 13% (15% among films), against a bar of 10% and 69% for predicting no change", "least_change_taken_as_resolved": "17%"}}}, "atoms_in_the_cell": {"Ga": 14, "O": 57, "Si": 5, "Zn": 26}, "density_g_per_cm3": 5.061, "youngs_modulus_gpa": 101.768, "mean_coordination": 4.4, "mean_bond_length_angstrom": 1.918, "formation_energy_ev_per_atom": -1.924, "static_dielectric_constant": 10.643, "refractive_index": 1.927, "bulk_modulus_gpa": 101.855, "shear_modulus_gpa": 38.159, "electronic_dielectric_constant": 3.593, "hse06_gap_between_levels_at_gamma_ev": 3.114, "failures": [], "structure_from_the_learned_potential": {"cubic_cell_side_angstrom": 10.723, "positions_angstrom": {"Ga": [[5.031, 4.167, 6.825], [8.68, 10.626, 10.133], [9.617, 1.174, 4.269], [10.617, 6.501, 5.047], [4.897, 1.199, 7.435], [2.35, 5.085, 6.876], [3.705, 6.661, 0.849], [7.736, 10.266, 2.511], [8.03, 4.566, 6.696], [7.812, 7.512, 3.838], [0.957, 3.066, 2.951], [5.046, 0.966, 2.591], [4.171, 3.698, 1.923], [2.496, 9.44, 0.849]], "O": [[10.064, 3.103, 4.186], [7.345, 4.209, 5.045], [7.536, 9.779, 0.716], [1.012, 6.81, 3.257], [8.94, 2.995, 7.289], [3.278, 0.96, 2.841], [0.85, 1.261, 3.637], [5.973, 10.217, 3.177], [4.297, 6.33, 9.83], [3.798, 8.406, 7.217], [5.666, 10.295, 6.876], [10.452, 10.592, 0.037], [0.383, 2.238, 1.18], [1.645, 6.415, 7.934], [3.65, 7.439, 4.029], [1.672, 9.656, 2.484], [8.017, 0.037, 8.437], [0.322, 8.284, 5.304], [5.451, 2.701, 3.004], [5.179, 2.021, 9.046], [6.284, 7.95, 8.01], [1.934, 8.511, 10.13], [9.609, 5.59, 6.676], [2.39, 10.14, 4.901], [10.229, 0.255, 5.762], [6.331, 7.979, 4.918], [8.178, 4.199, 1.758], [1.919, 6.144, 0.841], [7.462, 6.189, 10.488], [1.285, 5.285, 5.28], [8.542, 9.2, 3.715], [0.681, 1.886, 9.351], [4.125, 8.507, 1.231], [0.548, 9.476, 7.571], [3.098, 0.808, 7.575], [8.409, 1.861, 10.386], [8.766, 8.889, 6.401], [7.777, 1.042, 5.138], [10.024, 6.868, 1.116], [3.561, 3.997, 7.99], [9.091, 6.259, 4.071], [4.004, 5.407, 5.871], [5.316, 0.853, 0.765], [4.724, 9.69, 9.327], [4.522, 5.569, 2.082], [5.605, 3.842, 0.432], [8.766, 1.052, 2.621], [9.099, 8.615, 9.696], [2.657, 3.797, 3.123], [6.892, 7.272, 2.233], [0.251, 4.604, 1.993], [5.316, 2.481, 6.194], [3.044, 3.299, 0.321], [6.495, 4.939, 7.672], [1.056, 3.731, 7.358], [10.364, 4.493, 9.856], [2.276, 0.474, 0.194]], "Si": [[0.771, 1.107, 0.045], [5.144, 9.11, 7.902], [2.07, 0.187, 3.518], [10.296, 9.408, 6.242], [0.593, 6.213, 1.832]], "Zn": [[5.593, 9.691, 0.271], [2.931, 7.451, 8.862], [4.297, 4.22, 9.752], [0.027, 5.479, 8.271], [9.029, 2.504, 1.406], [1.263, 4.063, 0.212], [6.208, 6.302, 9.081], [2.343, 9.931, 6.835], [9.089, 5.252, 0.359], [3.821, 1.469, 10.323], [8.421, 1.133, 6.972], [5.21, 8.205, 3.065], [6.514, 2.503, 4.645], [6.503, 2.254, 10.482], [6.508, 5.384, 1.382], [7.146, 9.798, 5.338], [8.04, 8.751, 8.129], [2.884, 5.578, 3.933], [1.947, 8.353, 4.048], [8.608, 4.438, 3.598], [4.683, 7.264, 5.694], [0.233, 8.914, 9.449], [10.583, 3.705, 5.928], [8.272, 7.797, 0.617], [9.663, 2.805, 9.075], [2.048, 2.276, 7.964]]}}, "structure_relaxed_by_dft": {"cubic_cell_side_angstrom": 10.695, "positions_angstrom": {"Ga": [[5.018, 4.15, 6.778], [8.662, 10.587, 10.098], [9.596, 1.17, 4.26], [10.597, 6.484, 5.043], [4.888, 1.196, 7.397], [2.336, 5.077, 6.849], [3.692, 6.648, 0.851], [7.728, 10.245, 2.5], [8.002, 4.574, 6.675], [7.807, 7.499, 3.835], [0.954, 3.065, 2.955], [5.039, 0.963, 2.58], [4.168, 3.682, 1.906], [2.487, 9.416, 0.865]], "O": [[10.015, 3.097, 4.186], [7.286, 4.229, 5.027], [7.512, 9.753, 0.711], [1.014, 6.802, 3.254], [8.908, 2.991, 7.257], [3.27, 0.967, 2.835], [0.843, 1.26, 3.65], [5.966, 10.19, 3.191], [4.281, 6.306, 9.799], [3.777, 8.381, 7.191], [5.644, 10.258, 6.827], [10.432, 10.549, 0.055], [0.397, 2.229, 1.187], [1.629, 6.423, 7.895], [3.644, 7.428, 4.008], [1.657, 9.636, 2.501], [7.98, 0.018, 8.403], [0.341, 8.269, 5.309], [5.457, 2.7, 2.98], [5.193, 2.03, 9.002], [6.256, 7.916, 7.972], [1.933, 8.467, 10.125], [9.579, 5.603, 6.661], [2.407, 10.13, 4.914], [10.195, 0.263, 5.779], [6.321, 7.956, 4.912], [8.135, 4.186, 1.749], [1.91, 6.102, 0.844], [7.439, 6.177, 10.458], [1.288, 5.251, 5.249], [8.554, 9.184, 3.701], [0.683, 1.868, 9.327], [4.127, 8.491, 1.236], [0.534, 9.453, 7.583], [3.091, 0.807, 7.588], [8.4, 1.856, 10.343], [8.741, 8.844, 6.372], [7.756, 1.043, 5.121], [9.997, 6.866, 1.107], [3.541, 3.977, 7.953], [9.08, 6.234, 4.051], [3.996, 5.406, 5.842], [5.31, 0.846, 0.754], [4.714, 9.671, 9.294], [4.519, 5.558, 2.088], [5.593, 3.832, 0.42], [8.745, 1.063, 2.605], [9.067, 8.578, 9.671], [2.663, 3.781, 3.12], [6.88, 7.266, 2.222], [0.229, 4.596, 2.012], [5.259, 2.465, 6.125], [3.035, 3.281, 0.308], [6.464, 4.913, 7.666], [1.031, 3.729, 7.354], [10.339, 4.48, 9.84], [2.286, 0.467, 0.192]], "Si": [[0.778, 1.095, 0.054], [5.126, 9.084, 7.868], [2.069, 0.195, 3.529], [10.268, 9.382, 6.246], [0.582, 6.201, 1.836]], "Zn": [[5.582, 9.655, 0.264], [2.92, 7.431, 8.835], [4.29, 4.199, 9.71], [0.02, 5.479, 8.261], [9.013, 2.509, 1.386], [1.264, 4.052, 0.217], [6.177, 6.282, 9.061], [2.323, 9.914, 6.845], [9.057, 5.236, 0.357], [3.824, 1.453, 10.268], [8.409, 1.12, 6.956], [5.205, 8.189, 3.059], [6.504, 2.497, 4.618], [6.502, 2.25, 10.448], [6.483, 5.377, 1.382], [7.103, 9.791, 5.314], [8.017, 8.698, 8.099], [2.896, 5.562, 3.911], [1.948, 8.334, 4.063], [8.573, 4.427, 3.583], [4.67, 7.256, 5.675], [0.229, 8.858, 9.453], [10.54, 3.681, 5.922], [8.244, 7.781, 0.635], [9.654, 2.797, 9.035], [2.063, 2.299, 7.967]]}}, "run_times": ["r²SCAN response to a field in our DFT code, 4 runs (97 to 102 atoms): 25 to 28 s each on one H100."]}